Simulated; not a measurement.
{"formula": "CrMoO4F", "space_group": "P4/nmm", "property": "altermagnetism and spin splitting", "method": {"name": "r²SCAN+U (U = 1 eV on Cr and 2.7 eV on Mo)", "program": "dft", "known_error": "Its classing of a given order agreed with a second analysis for all 137 antiferromagnets in our tests, so it is as sure as the calculated order and structure."}, "notes": ["The remaining notes are on the crystal's structure and ground state.", "In our tests on oxides, the gap in r²SCAN with a U missed measured ones by 0.5 eV on average, and was about as often too wide as too narrow.", "r²SCAN+U can choose the wrong magnetic order, or give one to a crystal that really has none."], "values": {"is_altermagnet": false, "largest_spin_moment_within_a_sphere_μB": 2.38}, "structure": {"origin_choice": 2, "cell": {"a": 6.824, "c": 3.941}, "sites": [["Cr", "2c", 0.25, 0.25, 0.252], ["Mo", "2a", 0.75, 0.25, 0], ["O", "8i", 0.25, 0.5352, 0.2492], ["F", "2c", 0.25, 0.25, 0.7513]], "relaxed_in": "r²SCAN+U (U = 1 eV on Cr and 2.7 eV on Mo)", "starting_structure": "a calculated one from the Open Quantum Materials Database"}, "ground_state": {"method": "r²SCAN+U", "program": "dft", "energy_above_hull_meV_per_atom": 21, "magnetic_order": "antiferromagnetic"}, "notes_on_the_results": {"notes": ["In the calculated order, spins are opposed in all of the Cr–Cr pairs at 3.94 Å and in half at 5.21 Å. The real crystal's pattern can be another.", "It isn't an altermagnet, since a translation takes one spin's atoms to the other's, which makes the two spins' bands the same at every k-point. None of the orders that were searched is one."]}}